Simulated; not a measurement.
{"formula": "Co2Rh3Pt2", "space_group": "Cmmm", "property": "relaxed structure and formation energy", "method": {"name": "r²SCAN", "program": "dft", "known_error": "On magnetic metals in our tests, it missed measured formation enthalpies by 0.08 eV per atom and volumes by 2% on average. Its competing phases and elements may have used any of our builds. Put on one zero, their energies agreed within 0.13 meV per atom in nine of ten, but about one magnetic run in fifty ended in another state."}, "notes": ["A learned potential took the relaxation's first steps, and DFT finished it. No distortion of lower symmetry was looked for, except any that an order of spins or orbitals brings, so the crystal may be unstable against one.", "The values with spin–orbit coupling rest on a further run, with no atom moved and the spins started along c. All the others leave it out.", "The hull is built from a list of measured and predicted phases of these elements, in the same method. Most of those were relaxed by a learned potential and then loosely by DFT, which in a few left the potential's cell as it was.", "In our tests the cohesive energies of 22 transition metals missed by 0.4 eV per atom on average, and a compound carries its elements' errors in proportion.", "The states at the Fermi level are averaged over about 0.1 eV.", "A label such as Rh1 counts that element's sites, in the structure's order.", "The formation energy is relative to ferromagnetic fcc Co (lower in r²SCAN than its usual form), fcc Rh and fcc Pt.", "Our list of phases has no other structure of this formula, so none was compared.", "r²SCAN puts the magnetic metals Cr, Fe and Co too low in energy beside many of their compounds, so one that has been made can seem unstable, most of all where that element is among its competing phases. In our tests, the formation energies of CoSb, Co₂P, Zr₂Co, HfCo₂, FeGe, FeSi and Cr₃Si lay about 0.1 to 0.2 eV per atom above measured ones, but those of Pt's alloys with Cr or Fe (CrPt₃, FePt, FePt₃ and Fe₃Pt) lay about as far below.", "r²SCAN can give a metal moments that are too large, or that the real one lacks, and can choose the wrong order."], "structure": {"cell": {"a": 2.691, "b": 26.559, "c": 2.698}, "sites": [["Co", "4i", 0, 0.138, 0], ["Rh", "2a", 0, 0, 0], ["Rh", "4j", 0, 0.4281, 0.5], ["Pt", "4j", 0, 0.2949, 0.5]], "relaxed_in": "r²SCAN", "before_relaxation": {"source": "a calculated one from the Alexandria database", "space_group": "Cmmm", "cell": {"a": 2.707, "b": 26.791, "c": 2.7}, "sites": [["Co", "4i", 0, 0.1381, 0], ["Rh", "2a", 0, 0, 0], ["Rh", "4j", 0, 0.4279, 0.5], ["Pt", "4j", 0, 0.2946, 0.5]]}}, "values": {"formation_energy_eV_per_atom": -0.006, "energy_above_hull_meV_per_atom": 73, "cohesive_energy_eV_per_atom": 5.31, "band_gap_eV": 0.0, "states_at_fermi_level_per_eV_per_atom": 0.98, "unenhanced_sommerfeld_coefficient_mJ_per_K2_per_mol_of_atoms": 2.3, "density_g_per_cm3": 14.06, "volume_Å3_per_atom": 13.78, "magnetic_order": "antiferromagnetic", "kind_of_order_is_decided_in_this_method": true, "net_moment_μB_per_formula_unit": 0.0, "formation_energy_with_spin_orbit_eV_per_atom": 0.001, "band_gap_with_spin_orbit_eV": 0.0, "states_at_fermi_level_with_spin_orbit_per_eV_per_atom": 1.0, "dimensions_of_bonding": 3, "is_polar": false, "nearest_neighbours_Å": {"Co–Rh": 2.59, "Co–Pt": 2.61, "Rh–Rh": 2.69}, "neighbours": {"Co": "4 Rh at 2.59 Å, 4 Pt at 2.61 Å and 4 Co (2 at 2.69 and 2 at 2.70 Å) [cuboctahedron]", "Rh1": "12 Rh (2 at 2.69 and 10 at 2.70 Å) [cuboctahedron]", "Rh2": "4 Co at 2.59 Å and 8 Rh (2 at 2.69 and 6 at 2.70 Å) [cuboctahedron]", "Pt": "4 Co at 2.61 Å and 6 Pt (2 at 2.69, 2 at 2.70 and 2 at 2.74 Å)"}, "shortest_distances_of_other_pairs_Å": {"Rh–Pt": 3.54}, "lowest_mixture_of_other_formulas": [{"formula": "Rh", "share_of_atoms": 0.429}, {"formula": "CoPt2", "space_group": "I4/mmm", "share_of_atoms": 0.343, "formation_energy_eV_per_atom": -0.152, "structure_is_from": "Alexandria"}, {"formula": "Co3Pt", "space_group": "P6_3/mmc", "share_of_atoms": 0.229, "formation_energy_eV_per_atom": -0.117, "structure_is_from": "the Materials Project"}], "energy_above_that_mixture_meV_per_atom": 73}, "run_times": {"relaxation_and_ground_state": ["The learned potential PET-OMat, first guess at the structure, which DFT may not use (7 atoms): 7 s on 4 vCPUs (Intel Xeon).", "r²SCAN single point, 7 runs (7 atoms): from 14 s (140 k-points, spin-polarised) to 48 s (585 k-points, spin-polarised, light settings) on 4 vCPUs (Intel Xeon), summing to 3.8 min.", "r²SCAN single point, 14 runs (spin-polarised): from 11 s (14 atoms, 320 k-points, light settings) to 66 s (28 atoms, 260 k-points, light settings) on 16 vCPUs, summing to 7.8 min.", "r²SCAN relaxation, 3 runs (spin-polarised): from 11 s (7 atoms, 900 k-points, 3 steps) to 40 s (14 atoms, 200 k-points, 4 steps) on 16 vCPUs, summing to 74 s.", "r²SCAN single point with band energies (14 atoms, 450 k-points, bands at 261 k-points, spin-polarised): 44 s on 16 vCPUs (AMD EPYC).", "r²SCAN single point with density of states (14 atoms, 126 k-points, 1,008-point k-mesh for the density of states, spin-polarised): 55 s on 16 vCPUs (AMD EPYC).", "r²SCAN+SOC single point with density of states (14 atoms, 126 k-points, 1,008-point k-mesh for the density of states): 3.2 min on 16 vCPUs (Intel Xeon).", "Together these used 4.0 vCPU-hours."]}}